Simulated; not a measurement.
{"formula": "Cu2Ge", "space_group": "P4/nmm", "property": "plasma frequency and Fermi velocity", "method": {"name": "r²SCAN", "program": "The DFT code and BoltzTraP2 26.3.1", "known_error": "In our tests on 28 metals, its plasma frequencies missed the measured ones by 13% in the median and were mostly too high, most of all in the magnets Fe and FeSn, at 1.7 and 2.6 times the measured."}, "notes": ["BoltzTraP2 interpolated the bands from 581 irreducible k-points. The sums over the Fermi surface are at 300 K, without spin–orbit coupling. The plasma frequency is Drude's, unscreened. All electrons are taken to have one mean free path λ, which isn't calculated. Correlations that make electrons heavier are left out."], "values": {"plasma_frequency_eV": 8.1, "rms_fermi_velocity_1e5_m_per_s": 10.0, "resistivity_times_mean_free_path_1e-16_ohm_m2": 7.77, "lowest_plasma_frequency_eV": 7.15, "highest_plasma_frequency_eV": 8.53, "resistivity_times_mean_free_path_along_best_axis_1e-16_ohm_m2": 7.05, "resistivity_times_mean_free_path_along_worst_axis_1e-16_ohm_m2": 9.79}, "structure": {"origin_choice": 2, "cell": {"a": 3.699, "c": 5.949}, "sites": [["Cu", "2a", 0.75, 0.25, 0], ["Cu", "2c", 0.25, 0.25, 0.2967], ["Ge", "2c", 0.25, 0.25, 0.7033]], "relaxed_in": "r²SCAN", "starting_structure": "a calculated one from the Alexandria database"}, "ground_state": {"method": "r²SCAN", "program": "dft", "energy_above_hull_meV_per_atom": 81, "magnetic_order": "none"}, "notes_on_the_results": {"notes": ["The plasma frequency is 8.53 eV in the ab plane and 7.15 along c, with a root mean square of 8.10. On their own k-mesh, these sums have 0.34 states per eV and atom at the Fermi level.", "The resistivity times λ is 7.05 × 10⁻¹⁶ Ω m² in the ab plane and 9.79 along c, with a harmonic mean of 7.77."]}, "run_times": {"this_property": ["r²SCAN single point with band energies, 4 runs (6 atoms, 576 k-points): from 9 s (bands at 105 k-points) to 24 s (bands at 320 k-points) on 4 vCPUs (AMD EPYC), summing to 67 s.", "r²SCAN single point with band energies (6 atoms, 576 k-points, bands at 581 k-points): 11 s on 16 vCPUs (AMD EPYC).", "BoltzTraP2, band interpolation and Boltzmann transport, 3 runs (6 atoms, 5 bands): from 8 s (105 irreducible k-points) to 13 s (581 irreducible k-points) on 4 vCPUs (AMD EPYC), summing to 32 s.", "Together these used 9.5 vCPU-minutes."]}}